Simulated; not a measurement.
{"material": "amorphous SiO₂/largely crystalline HfO₂ with an oxide layer of 50% Be and 50% V, at 10.9×10¹⁴ cations/cm²", "family": "thinner and thicker dipole layers between amorphous silica and largely crystalline hafnia", "design": {"dopant": "V", "codopant": "Be", "share": 50, "cations": 12}, "added_cations_1e14_per_cm2": {"Be": 5.44, "V": 5.44}, "method": "Learned potentials made this structure. NEP89 quenched the two films, and PET-MAD relaxed them, and then, with every mass set to 25 u, melted the middle of the stack at 5000 K, held it at 3200 K for 4.5 ps, cooled it to 1400 K in 9 ps and then to 100 K, and relaxed it. r²SCAN at 500 eV (PAW, Γ point, dipole correction) then relaxed it for up to 12 steps, towards 0.12 eV/Å. Atoms tagged 0 stayed where the potentials put them, and those tagged 2 moved as one body. The undoped stacks' and crystalline oxides' values were calculated beforehand in the DFT code, with the same PAW files. A threshold shift is the vacuum step of a blank, which is the same stack with a layer of HfO₂, less this stack's. The blank's layer has as many cations as this one. What HSE06 adds to the blank is taken from a blank with eight. No cell was tested for whether bonds still join the silica to the hafnia.", "check_against_measurements": "At this dose the method failed its check. With La, Al and Y, mean shifts from the blank were 0.37 V off, where predicting no shift gives 0.29, though the three came out in the measured order. From the stack with no layer, which wasn't the check's zero, they were 0.20 V off. The measured values were interpolated or scaled from other doses, and the other elements and quantities are unchecked at this one. No measured shift was compared for Be. No measured shift was compared for V.", "limits": "There is no silicon channel, gate metal or fixed charge, and the layer was put at the interface by hand. The potentials have no explicit long-range electrostatics. PET-MAD's energies favour large dipoles more than r²SCAN's do, so it probably exaggerates differences between layers. The slab's free faces can set its gap. The melt's height is fixed by an assumed volume for each oxide, which the added thickness mostly repeats.", "note": "This is one small glass. Its step scatters from glass to glass by 0.6 to 1.2 V, depending on the layer, so only the mean of many is a prediction. A state's shares are as the DFT code divides it among the atoms, and another division would give other shares.", "zero_of_the_shifts": "The blank only adds HfO₂ to HfO₂, which should shift nothing, yet its vacuum step lies 0.41 ± 0.05 V from that of the stack with no layer, for an unknown cause. So the zero of these shifts is unsure by about that much, and those from the blank were mostly more negative than the measured ones. This layer's mean shift is negative from the blank and positive from the stack with no layer, so the calculation doesn't show which way it moves a threshold.", "threshold_shift_of_all_cells_V": {"mean": -0.042, "standard_error": 0.078, "cells": 124, "mean_from_the_stack_with_no_layer": 0.357}, "r2SCAN": {"vacuum_step_hafnia_less_silica_eV": -3.033, "slab_gap_eV": 1.556, "highest_filled_state_shares": {"Si": 0.03, "O": 0.94, "Hf": 0.0, "Be": 0.02, "V": 0.01}, "lowest_empty_state_shares": {"Si": 0.0, "O": 0.28, "Hf": 0.03, "Be": 0.0, "V": 0.68}, "threshold_shift_V": 0.451, "largest_force_left_eV_per_angstrom": 0.098, "dopants": {"Be": {"effective_coordination_number": 3.14, "oxygen_bond_angstrom": 1.564, "share_of_its_oxygens_on_Si": 0.59, "share_of_its_oxygens_on_Hf": 0.12}, "V": {"effective_coordination_number": 3.58, "oxygen_bond_angstrom": 1.708, "share_of_its_oxygens_on_Si": 0.17, "share_of_its_oxygens_on_Hf": 0.39}}, "Si_O_Si_bridges": 41, "oxygens_on_one_Si": 14, "O_O_bonds": 0}, "structure_from_the_learned_potentials": {"cell_angstrom": [10.5, 10.5, 30.0], "elements": "Si O O O O O Si O O O O O Si Si O Si O O O Si O O O Si O Si Si Si O O Si Si O Si Si Si O O O Si Si O Si O O Si O O O O O Si O Si O O O O Si O Si O Si O O O O O O O O O O O O O O O Hf Hf O O O O O Hf Hf Hf Hf O O O O O O O Hf O Hf Hf O Hf O Hf Hf O O O O O Hf O O O O O O Hf O O O Hf O O Hf Hf O Hf O O Hf O Hf Hf O Hf O O O O O O Hf Hf O O O O O Be Be V O O Be V O O V O Be O V O V O O V O O Be Be O O O O O", "tags": "110111110011111110000100100001110110001000001000001010101010001011100111111222121221212111212211212222212221112112122112121111122212212211122211111111111111111111111111111111111", "positions_angstrom": [[8.912, 2.553, 11.377], [1.897, 9.893, 13.932], [5.498, 1.942, 7.781], [6.143, 8.262, 11.787], [7.549, 7.948, 16.702], [3.818, 7.979, 9.983], [2.735, 6.879, 9.428], [3.538, 3.137, 14.393], [8.62, 5.064, 6.682], [3.021, 6.167, 7.988], [1.862, 10.295, 11.236], [8.058, 3.872, 10.974], [5.137, 8.718, 10.596], [7.359, 7.666, 12.632], [2.656, 7.63, 15.338], [7.482, 6.754, 15.652], [5.811, 5.393, 10.601], [2.45, 4.68, 5.778], [6.457, 4.384, 8.01], [3.416, 8.642, 6.242], [3.221, 0.674, 7.421], [8.108, 5.852, 9.293], [1.993, 8.897, 7.038], [6.089, 3.212, 6.959], [9.357, 5.636, 18.027], [8.752, 9.887, 7.304], [2.376, 6.126, 6.473], [6.188, 8.374, 7.793], [5.011, 3.895, 5.956], [3.555, 1.558, 9.834], [4.347, 5.348, 11.386], [3.256, 0.564, 11.098], [9.232, 0.253, 6.004], [7.445, 5.337, 10.692], [10.264, 2.032, 13.922], [0.744, 7.982, 7.565], [3.233, 3.182, 7.774], [9.786, 8.64, 7.476], [1.253, 7.558, 9.112], [7.53, 5.58, 7.797], [8.826, 3.444, 6.583], [0.48, 1.343, 7.621], [0.002, 1.269, 6.062], [3.533, 9.895, 5.212], [3.011, 5.677, 10.483], [3.462, 3.5, 6.175], [7.404, 2.807, 6.111], [4.726, 8.61, 7.176], [8.807, 0.345, 8.623], [3.287, 2.171, 5.268], [6.745, 7.128, 14.146], [3.953, 1.818, 8.323], [9.818, 2.978, 12.683], [2.821, 0.724, 5.815], [3.224, 1.491, 12.423], [9.991, 2.781, 5.655], [4.987, 7.199, 16.334], [9.069, 2.975, 8.125], [5.911, 4.225, 15.647], [6.768, 6.92, 7.375], [9.789, 1.638, 8.682], [0.836, 6.633, 6.635], [4.115, 2.712, 12.974], [7.237, 9.408, 7.13], [4.638, 10.179, 11.071], [9.989, 2.034, 10.24], [7.882, 1.362, 11.7], [3.229, 7.18, 5.561], [1.272, 0.677, 5.301], [7.933, 6.356, 11.887], [4.437, 6.378, 12.598], [6.177, 8.714, 9.354], [4.052, 7.062, 19.214], [9.215, 5.364, 20.864], [8.949, 1.773, 21.161], [10.116, 5.329, 24.739], [2.059, 5.334, 24.778], [7.628, 3.586, 22.97], [2.338, 3.502, 15.91], [0.911, 0.079, 24.359], [6.886, 5.372, 16.369], [10.154, 3.578, 22.781], [2.061, 8.828, 24.778], [9.008, 6.285, 15.27], [4.861, 5.34, 24.72], [10.228, 10.497, 20.633], [3.492, 8.833, 23.244], [10.222, 3.399, 20.728], [2.722, 5.381, 19.303], [3.792, 8.873, 21.123], [4.863, 1.84, 24.722], [9.079, 3.639, 16.309], [10.153, 7.08, 22.782], [4.902, 7.085, 22.761], [0.873, 4.958, 16.044], [6.969, 6.924, 19.178], [8.744, 5.336, 23.266], [10.339, 0.5, 13.203], [8.744, 1.836, 23.266], [0.912, 7.081, 24.36], [7.63, 7.088, 22.97], [6.152, 0.088, 24.353], [4.861, 8.838, 24.718], [2.35, 1.849, 19.368], [0.913, 3.58, 24.36], [2.373, 0.08, 22.96], [4.901, 3.584, 22.765], [6.992, 0.343, 13.98], [4.89, 1.64, 17.553], [3.808, 5.233, 21.084], [6.154, 3.587, 24.353], [7.715, 1.708, 17.516], [5.997, 9.838, 17.79], [7.301, 5.338, 24.783], [3.821, 1.869, 21.112], [2.376, 3.584, 22.963], [10.117, 8.837, 24.738], [7.672, 8.698, 18.524], [4.275, 8.903, 13.487], [2.063, 1.83, 24.778], [6.397, 5.216, 20.869], [6.154, 7.088, 24.35], [4.634, 3.959, 16.595], [1.446, 6.914, 19.607], [5.413, 7.096, 20.626], [7.741, 5.077, 19.197], [0.924, 1.758, 20.836], [3.493, 1.833, 23.246], [7.304, 1.84, 24.788], [7.626, 0.09, 22.972], [5.163, 3.57, 20.648], [7.301, 8.839, 24.784], [3.492, 5.335, 23.246], [5.113, 0.064, 20.718], [2.373, 7.083, 22.959], [8.744, 8.839, 23.264], [8.936, 8.867, 21.238], [0.967, 8.883, 21.036], [4.14, 3.817, 11.828], [4.9, 0.086, 22.765], [10.121, 1.83, 24.734], [10.152, 0.077, 22.779], [10.158, 7.349, 20.568], [2.433, 8.829, 19.577], [6.706, 2.772, 15.475], [2.13, 2.312, 17.452], [3.857, 3.512, 19.097], [5.614, 4.791, 14.213], [5.612, 2.04, 13.148], [5.37, 6.171, 13.727], [1.222, 10.368, 12.62], [3.248, 9.22, 14.63], [8.585, 0.159, 19.236], [6.347, 1.643, 20.218], [4.966, 3.231, 17.917], [3.468, 7.257, 16.817], [3.754, 0.153, 19.204], [4.176, 10.406, 15.695], [4.538, 0.026, 17.395], [1.256, 0.006, 19.16], [6.293, 1.67, 14.488], [8.982, 1.617, 14.854], [7.859, 1.748, 19.144], [8.88, 3.241, 19.19], [9.746, 5.141, 16.414], [9.542, 8.206, 18.903], [8.456, 8.814, 12.937], [8.726, 10.253, 14.008], [6.278, 8.993, 20.318], [1.002, 2.544, 14.755], [6.701, 1.073, 12.54], [8.187, 2.382, 16.012], [6.304, 3.731, 18.78], [3.154, 8.872, 17.603], [1.334, 3.948, 19.683], [9.078, 9.597, 15.381], [2.855, 5.652, 17.319]]}, "structure_after_r2SCAN": {"cell_angstrom": [10.5, 10.5, 30.0], "elements": "Si O O O O O Si O O O O O Si Si O Si O O O Si O O O Si O Si Si Si O O Si Si O Si Si Si O O O Si Si O Si O O Si O O O O O Si O Si O O O O Si O Si O Si O O O O O O O O O O O O O O O Hf Hf O O O O O Hf Hf Hf Hf O O O O O O O Hf O Hf Hf O Hf O Hf Hf O O O O O Hf O O O O O O Hf O O O Hf O O Hf Hf O Hf O O Hf O Hf Hf O Hf O O O O O O Hf Hf O O O O O Be Be V O O Be V O O V O Be O V O V O O V O O Be Be O O O O O", "tags": "110111110011111110000100100001110110001000001000001010101010001011100111111222121221212111212211212222212221112112122112121111122212212211122211111111111111111111111111111111111", "positions_angstrom": [[8.886, 2.464, 11.366], [1.812, 9.639, 13.811], [5.498, 1.942, 7.781], [6.086, 8.13, 11.792], [7.574, 7.712, 16.668], [3.806, 7.905, 10.005], [2.706, 6.831, 9.434], [3.518, 3.012, 14.36], [8.62, 5.064, 6.682], [3.021, 6.167, 7.988], [1.845, 10.204, 11.137], [7.999, 3.755, 10.951], [5.122, 8.65, 10.59], [7.309, 7.517, 12.61], [2.587, 7.389, 15.267], [7.47, 6.533, 15.607], [5.764, 5.281, 10.576], [2.45, 4.68, 5.778], [6.457, 4.384, 8.01], [3.416, 8.642, 6.242], [3.221, 0.674, 7.421], [8.088, 5.81, 9.31], [1.993, 8.897, 7.038], [6.089, 3.212, 6.959], [9.399, 5.396, 17.991], [8.752, 9.887, 7.304], [2.376, 6.126, 6.473], [6.188, 8.374, 7.793], [5.011, 3.895, 5.956], [3.579, 1.521, 9.837], [4.305, 5.232, 11.366], [3.236, 0.486, 11.052], [9.232, 0.253, 6.004], [7.397, 5.222, 10.663], [10.234, 1.851, 13.865], [0.744, 7.982, 7.565], [3.233, 3.182, 7.774], [9.786, 8.64, 7.476], [1.241, 7.536, 9.116], [7.53, 5.58, 7.797], [8.826, 3.444, 6.583], [0.48, 1.343, 7.621], [0.002, 1.269, 6.062], [3.533, 9.895, 5.212], [2.975, 5.611, 10.48], [3.462, 3.5, 6.175], [7.404, 2.807, 6.111], [4.726, 8.61, 7.176], [8.807, 0.345, 8.623], [3.287, 2.171, 5.268], [6.723, 6.951, 14.132], [3.953, 1.818, 8.323], [9.771, 2.871, 12.698], [2.821, 0.724, 5.815], [3.169, 1.371, 12.409], [9.991, 2.781, 5.655], [4.947, 6.919, 16.229], [9.069, 2.975, 8.125], [5.921, 4.01, 15.633], [6.768, 6.92, 7.375], [9.789, 1.638, 8.682], [0.836, 6.633, 6.635], [4.09, 2.582, 12.934], [7.237, 9.408, 7.13], [4.627, 10.108, 11.076], [9.996, 2.004, 10.246], [7.883, 1.247, 11.689], [3.229, 7.18, 5.561], [1.272, 0.677, 5.301], [7.869, 6.197, 11.895], [4.412, 6.196, 12.631], [6.174, 8.672, 9.365], [4.116, 6.773, 19.2], [9.283, 5.083, 20.843], [9.024, 1.49, 21.132], [10.23, 5.044, 24.71], [2.173, 5.05, 24.75], [7.741, 3.302, 22.942], [2.304, 3.262, 15.873], [1.025, -0.206, 24.33], [6.899, 5.156, 16.357], [10.267, 3.293, 22.753], [2.174, 8.543, 24.75], [8.995, 6.052, 15.218], [4.974, 5.056, 24.691], [10.298, 10.219, 20.587], [3.605, 8.548, 23.215], [10.282, 3.129, 20.691], [2.796, 5.1, 19.267], [3.872, 8.592, 21.099], [4.976, 1.555, 24.693], [9.06, 3.418, 16.277], [10.267, 6.796, 22.754], [5.016, 6.8, 22.733], [0.862, 4.727, 15.967], [7.013, 6.649, 19.129], [8.858, 5.051, 23.238], [10.309, 0.346, 13.109], [8.857, 1.552, 23.237], [1.025, 6.796, 24.332], [7.743, 6.803, 22.942], [6.266, -0.196, 24.325], [4.974, 8.553, 24.689], [2.407, 1.573, 19.329], [1.026, 3.295, 24.332], [2.487, -0.204, 22.932], [5.014, 3.299, 22.737], [6.968, 0.174, 13.932], [4.901, 1.366, 17.504], [3.894, 4.949, 21.058], [6.267, 3.302, 24.325], [7.741, 1.433, 17.471], [6.004, 9.55, 17.737], [7.414, 5.053, 24.754], [3.908, 1.588, 21.087], [2.489, 3.299, 22.935], [10.23, 8.552, 24.709], [7.715, 8.433, 18.49], [4.214, 8.7, 13.44], [2.176, 1.545, 24.749], [6.48, 4.929, 20.832], [6.267, 6.803, 24.322], [4.656, 3.728, 16.59], [1.515, 6.62, 19.608], [5.489, 6.811, 20.586], [7.786, 4.804, 19.139], [0.987, 1.487, 20.79], [3.606, 1.548, 23.218], [7.417, 1.555, 24.76], [7.739, -0.195, 22.943], [5.234, 3.291, 20.607], [7.414, 8.555, 24.755], [3.605, 5.051, 23.217], [5.173, -0.221, 20.676], [2.486, 6.798, 22.93], [8.857, 8.554, 23.236], [9.018, 8.59, 21.213], [1.031, 8.598, 21.001], [4.106, 3.689, 11.794], [5.014, -0.198, 22.736], [10.234, 1.545, 24.706], [10.265, -0.208, 22.75], [10.22, 7.058, 20.517], [2.493, 8.539, 19.56], [6.697, 2.546, 15.465], [2.128, 2.084, 17.445], [3.917, 3.233, 19.074], [5.651, 4.584, 14.198], [5.576, 1.886, 13.116], [5.383, 5.962, 13.714], [1.175, 10.2, 12.503], [3.152, 8.989, 14.552], [8.646, -0.115, 19.188], [6.411, 1.35, 20.17], [5.001, 2.956, 17.875], [3.426, 6.99, 16.715], [3.805, -0.142, 19.176], [4.074, 10.133, 15.683], [4.545, -0.247, 17.353], [1.318, -0.279, 19.135], [6.268, 1.485, 14.439], [8.968, 1.416, 14.804], [7.916, 1.477, 19.094], [8.936, 2.962, 19.148], [9.739, 4.92, 16.359], [9.588, 7.93, 18.874], [8.423, 8.65, 12.885], [8.708, 10.075, 13.945], [6.347, 8.719, 20.283], [0.981, 2.297, 14.734], [6.69, 0.949, 12.5], [8.185, 2.161, 15.956], [6.355, 3.448, 18.739], [3.161, 8.56, 17.578], [1.4, 3.694, 19.689], [9.068, 9.405, 15.31], [2.84, 5.395, 17.282]]}, "run_times": ["melt and quench of 2 cells with the learned potential PET-MAD, 64 runs (177 atoms): 2,160 to 5,797 s each on 4 vCPUs (AMD EPYC, Intel Xeon).", "r²SCAN relaxation, 128 runs (177 atoms): 133 to 955 s each on 16 vCPUs (AMD EPYC, Intel Xeon).", "HSE06 single point, 4 runs (177 atoms): 702 to 1,275 s each on 16 vCPUs (AMD EPYC, Intel Xeon)."]}